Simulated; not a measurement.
{"formula": "Ba5Ta4O15", "space_group": "P-3m1", "property": "the gap and the moments in a hybrid functional", "method": {"name": "a hybrid functional, starting from the crystal as relaxed in r²SCAN", "program": "dft", "settings": {"hybrid": "PBE0"}, "run_in": "PBE0", "as_run": ["The DFT code calculated the crystal as relaxed in r²SCAN, with no atom moved, in PBE0, which has 25% exact exchange at every range, with the rest of exchange and correlation from PBE."], "in_general": "Bands and any moments are made self-consistent in the hybrid from the ground state's magnetic order, with atoms held and without spin–orbit coupling. The less a crystal screens, the more exact exchange it needs. In our tests against 125 nonmagnetic solids' measured gaps, HSE06 was mostly nearer where PBE0 gave under 5 eV, which averaged 0.5 too wide. PBE0 was nearer above. Beyond 6.5 eV both fell short. The DFT code gives the levels and the moments, and our own scripts find the band edges among them."}, "notes": ["The DFT code calculated the crystal as relaxed in r²SCAN, with no atom moved, in PBE0, which has 25% exact exchange at every range, with the rest of exchange and correlation from PBE."], "values": {"band_gap_by_PBE0_in_eV": 5.3}, "structure": {"cell": {"a": 5.8, "c": 11.85}, "sites": [["Ba", "1a", 0, 0, 0], ["Ba", "2d", "1/3", "2/3", 0.2114], ["Ba", "2d", "1/3", "2/3", 0.5681], ["Ta", "2c", 0, 0, 0.3137], ["Ta", "2d", "1/3", "2/3", 0.8962], ["O", "3e", 0.5, 0, 0], ["O", "6i", 0.1633, 0.8367, 0.3859], ["O", "6i", 0.1689, 0.8311, 0.8093]], "relaxed_in": "r²SCAN", "starting_structure": "a measured one from the Crystallography Open Database"}, "notes_on_the_results": {"notes": ["Band gap (PBE0): 5.30 eV, indirect, from A to Γ. At their nearest, the two edges' k-points lie 0.27 Å⁻¹ apart. The least direct gap is 5.32 eV, at A. r²SCAN's own gap is 3.62 eV, and its least direct gap is 3.65 eV."]}, "run_times": {"this_calculation": ["PBE0 single point with band energies (24 atoms, 36 k-points, bands at 3 k-points): 33 s on 16 vCPUs (AMD EPYC)."]}}